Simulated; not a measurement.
{"formula": "In3GaO6", "space_group": "R-3", "property": "point defect", "of": {"defect": "interstitial H"}, "method": {"name": "r²SCAN supercell at one k-point, searched from several starting structures in PBEsol, corrected for its size, and set against HSE06's band edges", "program": "VASP 6.6.1, with our DFT code for the band edges and the permittivity, and pydefect 0.10.1 for the correction", "known_error": "Hydrogen's levels were 0.07 eV from measured ones on average in eight semiconductors; formation energies were 0.5 eV off for Schottky and Frenkel pairs, nearly all in halides, and a like calculation of neutral oxygen vacancies was 0.8 eV off."}, "notes": ["Charges from +1 to −1 were calculated, in a supercell of 80 atoms whose images lie 10.6 Å apart. There, at one mean-value k-point, away from Γ, VASP relaxed twelve defect structures with PBEsol, and then, with r²SCAN, the best at each charge that the defect held. A relaxation stops, often at its first step in the second functional, once it is predicted to gain under 4 meV more in the first or 8 meV in the second, and that gain is counted. One that runs out of steps may have up to 50 meV left. The size correction (after Kumagai and Oba) uses a static permittivity of 10.4 to 11.8 by axis.", "Only its likeliest places were calculated, so a lower one may have been missed. Only the nearest neighbours are listed, so longer bonds may be left out. HSE06 often makes so wide a gap too narrow, by a few tenths of an eV or, in the widest, by over 2 eV, so levels may lie further from one edge or both than is given, and one just inside the true gap may be missed. The edges' error also passes into the formation energies of charged states, and of those with a shallow or localised carrier.", "The remaining notes are on the crystal's structure and ground state.", "The gap of an oxide of Zn, Cd, In or tetravalent Sn in r²SCAN is often half the real one."], "caution": "Some of these results are doubtful; see the notes after them.", "structure": {"cell": {"a": 8.94, "c": 10.578}, "sites": [["In", "18f", 0.0426, 0.2667, 0.2067], ["Ga", "3a", 0, 0, 0], ["Ga", "3b", 0, 0, 0.5], ["O", "18f", 0.0241, 0.2036, 0.4026], ["O", "18f", 0.0268, 0.185, 0.883]], "relaxed_in": "r²SCAN", "starting_structure": "a calculated one from the Alexandria database"}, "values": {"host_band_gap_eV": 3.0, "stable_charges": [1, 0], "transition_levels": [{"charges": "+1/0", "above_valence_band_eV": 2.97, "below_conduction_band_eV": 0.02, "kind": "shallow donor"}], "formation_energy_with_fermi_level_at_valence_band_top_eV": {"+1": -1.72, "0": 1.25}, "formation_energy_with_fermi_level_in_mid_gap_eV": -0.22, "growth_for_these_energies": {"favours_the_defect": "most", "chemical_potentials_from_elements_at_0_K_eV": {"H": -0.71}, "in_equilibrium_with": ["H₂ gas at 1000 K and 1 bar"]}}, "ground_state": {"method": "r²SCAN", "program": "our DFT code", "energy_above_hull_meV_per_atom": 20, "magnetic_order": "none"}, "notes_on_the_results": {"notes": ["Aligned by the mean electrostatic potential, HSE06's valence-band top lies 0.74 eV below r²SCAN's, and its conduction-band bottom 0.22 eV above r²SCAN's, whose gap is 2.03 eV with the supercell's settings. Unless it is said below, a deep level stays put while those edges move, so its depth changes by that edge's shift.", "The level (+1/0) is shallow: no deeper state of its electron was found by a search that began in PBEsol, and a hydrogen-like model with a calculated band mass of 0.22 free-electron masses binds it by roughly 0.023 eV.", "At a charge of +1, it has 1 O at 0.98 Å.", "With the Fermi level at the valence-band top, the formation energy is 6.17 eV at a charge of −1. By these runs that charge is never stable, and in a larger cell the defect may not keep it.", "H₂ is taken as no richer than at 1000 K and 1 bar, and all else is at 0 K. Steam and hydrogen's other gaseous compounds are counted only as solids at 0 K, so in a crystal that hydrogen reduces easily the true formation energy is higher. With the Fermi level less than 1.72 eV above the valence-band top its energy is below zero, so it would form until it had pushed the Fermi level back."]}, "run_times": {"this_property": ["Our DFT code, r²SCAN single point (20 atoms, 54 k-points): 14 s on 4 vCPUs (Intel Xeon).", "Our DFT code, HSE06 single point with band energies (20 atoms, 54 k-points, bands at 2 k-points): 84 s on 16 vCPUs (AMD EPYC).", "Our DFT code, r²SCAN single point with band energies (20 atoms, 81 k-points, bands at 4 k-points): 14 s on 4 vCPUs (AMD EPYC).", "Our DFT code, r²SCAN DFPT Γ-point phonons, permittivity and Born charges with their ground state (20 atoms, 54 k-points, further k-points of its own for the field's response): 79 s on 16 vCPUs (AMD EPYC).", "pydefect, finite-size charge corrections, 12 runs: 2 to 3 s each on 4 vCPUs, summing to 30 s.", "Its runs, timed or not, include those on the perfect crystal, and any on an element, but not those behind its hull of competing phases."]}}